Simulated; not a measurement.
{"formula": "BeO", "space_group": "P6_3mc", "property": "Seebeck coefficient against doping and temperature", "of": {"carriers": "holes"}, "method": {"name": "Boltzmann equation at a constant relaxation time, on HSE06's bands with spin–orbit coupling, as our own script fitted them to its levels and r²SCAN's", "program": "The DFT code and BoltzTraP2 26.3.1", "known_error": "In our only tests with gaps over 1 eV in r²SCAN, on three oxides and TiCoSb, whose gaps reach 2.2 eV, it fell short of all 14 measured coefficients, typically by a third."}, "notes": ["BoltzTraP2 interpolated the bands from 143 k-points that symmetry leaves distinct, and misses further points near the edges by about 1 meV.", "Each mass is that of one parabolic band with as many holes and the same conductivity or Seebeck coefficient.", "The values without an axis are for grains of all orientations side by side.", "While one sign of carrier conducts, the coefficient depends on how the relaxation time changes with energy, and not on its length. The second set of values has scattering in proportion to the density of states, which in doped crystals missed measurements by more, nearly always falling short, and sometimes had the wrong sign.", "Doping only moves the Fermi level in the static crystal's bands, which is crude at 10²¹ per cm³. Phonon drag and polarons are left out, and whether the crystal can be so doped or so heated isn't calculated.", "The remaining notes are on the crystal's structure and ground state.", "The gap in r²SCAN is typically 20 to 30% too narrow, by our tests."], "caution": "Some of these results are doubtful; see the notes after them.", "structure": {"cell": {"a": 2.69, "c": 4.37}, "sites": [["Be", "2b", "1/3", "2/3", 0], ["O", "2b", "1/3", "2/3", 0.3777]], "relaxed_in": "r²SCAN", "starting_structure": "a measured one from the Crystallography Open Database"}, "values": {"net_doping_per_cm3": [1e+18, 1e+19, 1e+20, 1e+21], "seebeck_coefficient_microvolt_per_K": {"300 K": [616, 420, 243, 110], "600 K": [750, 552, 357, 180], "900 K": [811, 613, 416, 227]}, "seebeck_coefficient_with_scattering_by_density_of_states_microvolt_per_K": {"300 K": [500, 305, 134, 70], "600 K": [650, 452, 264, 125], "900 K": [732, 534, 340, 170]}, "seebeck_coefficient_by_axis_microvolt_per_K": {"a": {"300 K": [654, 457, 272, 117], "600 K": [768, 570, 373, 187], "900 K": [822, 624, 426, 233]}, "c": {"300 K": [586, 391, 216, 100], "600 K": [728, 530, 338, 169], "900 K": [797, 599, 402, 218]}}, "conductivity_over_relaxation_time_1e18_per_ohm_m_s": {"300 K": [0.016, 0.16, 1.5, 14], "600 K": [0.014, 0.14, 1.4, 14], "900 K": [0.014, 0.14, 1.4, 14]}, "conductivity_over_relaxation_time_by_axis_1e18_per_ohm_m_s": {"a": {"300 K": [0.01, 0.1, 1.1, 12], "600 K": [0.012, 0.12, 1.2, 12], "900 K": [0.012, 0.12, 1.2, 12]}, "c": {"300 K": [0.027, 0.26, 2.3, 17], "600 K": [0.019, 0.19, 1.9, 17], "900 K": [0.017, 0.17, 1.7, 16]}}, "fermi_level_below_the_valence_band_top_eV": {"300 K": [-0.11, -0.05, 0.01, 0.12], "600 K": [-0.3, -0.18, -0.06, 0.09], "900 K": [-0.51, -0.33, -0.15, 0.05]}, "conductivity_mass_in_electron_masses": {"300 K": [1.8, 1.8, 1.9, 2.1], "600 K": [2.0, 2.0, 2.0, 2.1], "900 K": [2.0, 2.0, 2.1, 2.1]}, "seebeck_mass_in_electron_masses": {"300 K": [2.6, 2.6, 3.0, 4.0], "600 K": [3.6, 3.7, 3.7, 4.0], "900 K": [3.9, 3.9, 3.9, 4.0]}, "highest_power_factor_over_relaxation_time_1e10_W_per_m_K2_s": {"300 K": 16, "600 K": 44, "900 K": 70}, "doping_at_that_power_factor_per_cm3": {"300 K": 1e+21, "600 K": 1e+21, "900 K": 1e+21}, "seebeck_coefficient_at_that_power_factor_microvolt_per_K": {"300 K": 110, "600 K": 180, "900 K": 227}, "gap_of_these_bands_eV": 9.57}, "ground_state": {"method": "r²SCAN", "program": "dft", "energy_above_hull_meV_per_atom": 0, "magnetic_order": "none"}, "notes_on_the_results": {"notes": ["The bands are r²SCAN's, corrected by a fit to HSE06's own levels at 72 k-points. Near the edges the fit misses a point that is left out of it by about 1 meV, on average.", "The bands have a gap of 9.57 eV, against a gap of 8.55 eV in r²SCAN with spin–orbit coupling.", "Within 0.3 eV of their top, the valence bands have maxima at Γ (one valley), at Γ (one valley, 0.04 eV lower) and at Γ (one valley, 0.07 eV lower).", "The highest power factor is sought among the dopings of 10¹⁷ to 10²¹ per cm³ that give the coefficient the carriers' own sign, and leave the Fermi level within 0.5 eV of the gap. At 300, 600 and 900 K it is still rising at one of those limits."]}, "run_times": {"this_property": ["r²SCAN+SOC single point with band energies, 4 runs (4 atoms, 486 k-points): from 6 s (bands at 5 k-points) to 10 s (bands at 120 k-points) on 4 vCPUs, summing to 29 s.", "Gaussian-process model of a hybrid's correction to the bands, 3 runs: 1 to 2 s each on 4 vCPUs (Intel Xeon), summing to 4 s.", "HSE06+SOC single point with band energies, 2 runs (4 atoms, 245 k-points, light settings): 75 s (bands at 20 k-points) and 3.1 min (bands at 28 k-points) on 16 vCPUs.", "BoltzTraP2, band interpolation and Boltzmann transport (4 atoms, 12 bands, 143 irreducible k-points): 24 s on 4 vCPUs (Intel Xeon).", "BoltzTraP2, band interpolation and search for valleys (4 atoms, 12 bands, 143 irreducible k-points): 10 s on 4 vCPUs (Intel Xeon).", "Together these used 74 vCPU-minutes."]}}